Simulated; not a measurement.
{"material": "amorphous Ge₂₉As₂₁Te₄₂Se₈", "nominal_atomic_percent": {"As": 21.0, "Ge": 29.0, "Se": 8.0, "Te": 42.0}, "how_its_cells_were_made": "A learned potential (a NEP) cooled 6 melts of about 100 atoms (starting temperature 1200 K) at 0.7 K/ps, under 0.3 GPa, and another, PET-MAD, annealed them. VASP, in r²SCAN+rVV10 without spin, then relaxed each glass's atoms and volume at 0 K. The melts were cooled under a load, which was chosen to bring six trial glasses near their measured densities. So fast a quench leaves more disorder than a real glass has, and the composition may really crystallise or unmix.", "cell": "Number 6 of 6. One cell's values scatter about the glass's.", "atoms_in_the_cell": {"As": 22, "Ge": 30, "Se": 8, "Te": 43}, "structure": {"method": "A learned potential's quench, last relaxed in r²SCAN+rVV10 by our DFT code.", "cubic_cell_side_angstrom": 14.717, "positions_angstrom": {"As": [[2.1, 10.98, 3.33], [7.05, 12.06, 6.79], [13.53, 2.98, 11.12], [5.93, 5.62, 6.39], [4.87, 11.57, 7.87], [2.01, 0.5, 5.08], [2.51, 8.76, 2.37], [4.75, 9.48, 6.51], [3.48, 14.58, 12.95], [8.02, 4.3, 6.08], [8.33, 5.42, 2.88], [0.62, 9.15, 0.83], [1.39, 12.32, 6.75], [4.84, 0.6, 3.19], [11.82, 9.7, 8.41], [0.72, 8.24, 5.85], [13.06, 10.84, 10.23], [11.26, 12.08, 11.44], [13.35, 4.77, 1.37], [11.48, 2.76, 9.68], [3.76, 12.95, 6.14], [1.48, 7.36, 14.08]], "Ge": [[8.25, 3.04, 2.04], [14.49, 1.26, 14.67], [14.7, 3.95, 5.49], [14.08, 13.65, 1.06], [8.34, 4.83, 9.87], [1.44, 1.36, 12.77], [11.6, 8.23, 2.63], [3.02, 4.32, 7.31], [11.49, 14.66, 12.0], [0.57, 6.37, 9.94], [1.33, 11.57, 0.33], [7.42, 7.63, 7.28], [7.13, 8.08, 9.86], [11.1, 0.98, 4.19], [5.81, 2.89, 14.5], [7.33, 11.59, 10.48], [0.45, 10.55, 5.1], [4.45, 9.8, 1.18], [13.27, 8.77, 11.6], [8.43, 8.03, 13.82], [5.01, 3.0, 4.13], [9.12, 10.94, 12.04], [11.11, 11.53, 5.08], [5.02, 1.76, 12.46], [4.11, 11.02, 4.68], [0.34, 1.99, 4.05], [6.06, 6.04, 2.12], [12.45, 11.64, 13.54], [6.3, 13.82, 10.03], [2.55, 8.85, 7.37]], "Se": [[12.29, 11.71, 7.2], [11.66, 13.12, 0.5], [12.56, 6.78, 10.63], [14.71, 12.16, 12.97], [7.43, 2.33, 4.61], [10.77, 0.48, 9.7], [7.97, 3.78, 14.29], [8.42, 10.94, 8.44]], "Te": [[13.9, 6.73, 3.03], [5.5, 9.81, 10.97], [2.12, 5.28, 4.88], [9.15, 9.84, 4.89], [9.88, 6.41, 1.08], [10.0, 3.81, 11.56], [2.13, 3.9, 12.37], [14.57, 0.64, 10.79], [3.23, 6.9, 8.85], [3.87, 1.84, 6.36], [9.05, 14.41, 13.33], [9.55, 8.61, 10.92], [12.48, 2.6, 13.57], [11.3, 2.41, 6.3], [0.85, 3.08, 1.65], [13.8, 7.65, 7.93], [13.48, 14.62, 3.66], [6.64, 6.02, 11.41], [7.17, 14.5, 7.66], [8.59, 10.66, 14.54], [7.01, 3.2, 8.27], [12.33, 4.72, 4.78], [1.21, 8.5, 11.69], [9.61, 6.26, 8.14], [3.73, 13.77, 10.39], [1.65, 10.82, 8.84], [0.57, 0.24, 7.27], [12.26, 9.06, 13.97], [7.44, 1.04, 11.47], [6.66, 0.87, 1.32], [5.92, 11.23, 2.82], [5.83, 7.76, 0.11], [10.83, 7.67, 5.13], [2.86, 0.37, 1.52], [9.6, 13.59, 4.5], [14.12, 5.69, 13.77], [5.39, 7.29, 4.31], [0.45, 3.22, 7.92], [3.73, 11.15, 13.82], [13.1, 10.84, 3.44], [4.06, 3.19, 10.5], [4.24, 4.37, 1.18], [10.63, 2.03, 1.86]]}}, "density": {"method": "The volume that VASP's r²SCAN+rVV10 gave after the learned potential's quench.", "known_error": "It was about 4% under the measured density in 32 chalcogenide glasses and films.", "g_per_cm3": 5.18}, "thermal_conductivity": {"method": "Calculated by the harmonic theory of Allen and Feldman, in r²SCAN+rVV10 without spin, by our plane-wave PAW DFT code. That relaxed the cell's atoms again at its volume, to 0.003 eV/Å, and found its force constants by perturbation theory, at 300 eV and Γ. They were interpolated to 4×4×4 wavevectors. The long-ranged forces of the Born charges are left out in this cell, where the filled and empty levels at that k-point, which may be a defect's, lie within 0.5 eV, and the levels there are smeared by 0.05 eV. A mode's diffusivity sums its couplings to the others by the heat flux, and we gave that sum's delta function a Gaussian's standard deviation of 0.33 meV, which is four spacings of the lower half of the modes. The modes have Bose–Einstein statistics, and the structure is frozen at every temperature. Anharmonicity, the long free paths of sound waves, any electrons' heat and a film's interfaces are left out.", "known_error": "It usually reads low, and it failed its check on changes. For about 35 chalcogenide glasses and films at room temperature, it gave a median of about 0.75 of the measured value, and 0.6 to 1.15 for eight in ten. Most bulk selenides read about 0.7, as did Ge₂Sb₂Te₅, the best-measured film, while one laboratory's films and two Te-rich glasses mostly read high. It followed the changes among bulk Ge–Ga–Se glasses, but among like tellurides it did worse than assuming none. Other temperatures are unchecked, and many such glasses soften or crystallise below 600 K.", "at_300_k_w_per_m_k": 0.138, "along_x_y_and_z_at_300_k_w_per_m_k": [0.132, 0.142, 0.139], "by_temperature_w_per_m_k": {"100 K": 0.127, "150 K": 0.133, "200 K": 0.136, "250 K": 0.137, "300 K": 0.138, "400 K": 0.138, "500 K": 0.139, "600 K": 0.139}}, "run_times": ["r²SCAN+rVV10 relaxation, perturbation theory and Allen–Feldman sums in our DFT code (103 atoms): 2,946 s on 16 vCPUs (AMD EPYC)."]}